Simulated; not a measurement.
{"property": "hyperfine couplings of a paramagnetic defect, as ESR and ENDOR would see them", "host": "anatase TiO₂", "formula": "TiO2", "defect": "Co on a site of Ti", "symbol": "Co_Ti", "charge": 0, "spin_S": "1/2", "method": "Every coupling is calculated by DFT, and not measured, in the plane-wave PAW program VASP 6.6.1 (a patched build), with the tensors as in Szász, Hornos, Marsman and Gali (Phys. Rev. B 88, 075202). Each is under its method's name: the screened hybrid HSE06; DD-PBE0, an unscreened hybrid with a share of 1/ε∞ = 0.166 of exact exchange (with ε∞ from r²SCAN in our DFT code); the meta-GGA r²SCAN; or the GGA PBEsol. With less exact exchange a trapped carrier tends to spread further. The cell has 162 sites, on r²SCAN's lattice from our DFT code, with the Γ point alone, a cutoff of 400 eV and the PAW files Co_pv, O and Ti_sv. The starting structure and the spin came from an earlier search over sites, shapes and spins, in r²SCAN and HSE06 in our DFT code. HSE06 relaxed it at that spin, aiming at forces under 0.05 eV/Å. Each method was then made self-consistent at that one structure and spin, from HSE06's orbitals. The contact term includes VASP's perturbative term for the core's polarisation at Co, O and Ti, which VASP finds with a GGA's potential in every method. The calculation is scalar-relativistic, with no spin–orbit coupling, and so has no g shift and no orbital term. It has no vibrations either. Nuclear spins, moments and abundances are from EasySpin's table, after Stone (IAEA INDC(NDS)-0658 and 0650).", "lab_check": "For transition-metal guests' own nuclei, the method missed its check against 28 measured couplings: HSE06's median error in a coupling's size was 39%, with 8 within 30%. DD-PBE0's was 39%, r²SCAN's 51% and PBEsol's 48%. Even the 16 d³ and d⁵ ions of V to Fe, which have little orbital moment, were all too small in size in HSE06, by 30 to 57%. The 5 d⁷ and d⁸ ions of Co, Ni and Cu, whose orbital term is left out, were all too large, by 15 to 216%. For nuclei other than transition-metal guests' own, the method passed its check against 73 measured couplings of 45 centres: HSE06's median error in a coupling's size was 7%, with 65 within 30%. DD-PBE0's was 7%, r²SCAN's 10% and PBEsol's 19%. HSE06's median error in 16 measured quadrupole couplings' sizes was 8%, and 58 of 71 centres had the point group of their source's model. Signs weren't checked, and many of the measured values were read from abstracts or from others' tables. Another 8 measured centres have no finished calculation.", "known_error": "In tests in HSE06 on a few centres, the largest coupling of the atom with the most spin changed by up to 7% in a cell twice as large (5 centres, in SiC, AlN, Si₃N₄ and HfO₂), by up to 3% with a higher cutoff and finer grids (9 centres), and by under 1% when relaxed further (10). In the first two of those tests, weaker couplings changed by up to 11% and 6%. All of those were at the Γ point. For five more centres in smaller cells of InGaZnO₄, In₂O₃ and ZnO, three of them at a mean-value point, the higher cutoff and finer grids changed none by over 4%. In narrower gaps the spin reaches further, and the errors are larger: for Se⁺ in Si, in PBEsol, 512 sites on a mesh changed the nearest Si's coupling by about 20%, and a weaker one by over a factor of two. Each PAW file was tested on a few small radicals or free ions, against all-electron X2C in PySCF in the same functional, with the coupling's operator by our own code. Each isotope below has VASP's error in a for the worst test with s-like spin, and for the worst with pure p or d spin, whose a comes from polarisation alone, where there was such a test. Those errors are percentages of the all-electron HSE06 value, and a positive one lies on the side away from zero. With p or d spin, much of r²SCAN's and PBEsol's difference from HSE06 in a is this error in the core's treatment, so b and the atoms' spins compare the functionals more fairly. The field gradients weren't tested in that way. Quadrupole couplings of B, Zn, Ga, Ge and In may be somewhat off. Searching 47 defects again, with three times the random moves, found a state that was over 0.1 eV lower at 5 of their 154 stable charges (3%), all in oxides.", "definitions": "Couplings are for H = S·A·I, with the state's whole spin S, and include the sign of the isotope's magnetic moment. The isotropic part a is the contact term. The axial part b is half of the dipolar principal value of largest size, so an axial tensor has a + 2b along its axis and a − b across it. At g = 2, 28.0 MHz splits a line by 1 mT. Vzz is the electric field gradient's principal value of largest size, and η is |Vxx − Vyy|/|Vzz|. In the methods other than HSE06, b and Vzz are from the principal values whose axes lie nearest to HSE06's. An atom's spin is the net spin, in electrons, of all the space that is nearer to it than to any other atom, so a vacancy's is shared among its neighbours. The parts by angular momentum are those within its PAW sphere, which misses much of a diffuse orbital and can take in some of a neighbour's. Places are in Å from the defect's middle. They and the axes are in the Cartesian frame of the primitive cell below. A small v is a vacancy.", "notes": ["The search met a lower state, at this charge or another, in which the host had rearranged further or another defect had formed. That state wasn't taken as a start.", "Another state, with S = 5/2, was relaxed too, and in HSE06 lies 0.13 eV above this one.", "Spin lies in the d shell of Co. Except in high-spin d⁵ and octahedral d³, the missing orbital term can change its couplings by up to a factor of three, or even their sign."], "structure_in_HSE06": {"in_words": "One Co lies on a 6-fold site of Ti, with 6 O at 1.77 to 1.92 Å.", "atoms_as_element_x_y_z_spin": ["Co 0.00 0.00 0.00 0.94", "O 0.00 0.00 -1.77 0.13", "O -1.84 0.00 0.39 0.01", "O 1.84 0.00 0.39 0.01", "O 0.00 1.88 -0.32 -0.04", "O 0.00 -1.89 -0.33 -0.04", "O 0.00 0.00 1.92 -0.02"]}, "spin_on_all_atoms_by_element": {"HSE06": {"Co": 0.94, "O": 0.06, "Ti": 0.01}, "DD-PBE0": {"Co": 0.85, "O": 0.15, "Ti": 0.0}, "r²SCAN": {"Co": 0.8, "O": 0.2, "Ti": 0.0}, "PBEsol": {"Co": 0.72, "O": 0.28, "Ti": 0.0}}, "isotopes": {"⁵⁹Co": {"I": "7/2", "γ/2π_MHz/T": 10.077, "Q_barn": 0.42, "natural_abundance_percent": 100.0, "tests_on_radicals": {"with pure d spin": {"all_electron_a_in_HSE06_MHz": -307, "VASP's_error_percent": {"HSE06": 6, "r²SCAN": 34, "PBEsol": 7}}}}, "¹⁷O": {"I": "5/2", "γ/2π_MHz/T": -5.774, "Q_barn": -0.0256, "natural_abundance_percent": 0.038, "tests_on_radicals": {"with s-like spin": {"all_electron_a_in_HSE06_MHz": -275, "VASP's_error_percent": {"HSE06": 3, "r²SCAN": 15, "PBEsol": 6}}, "with pure p spin": {"all_electron_a_in_HSE06_MHz": -58.8, "VASP's_error_percent": {"HSE06": 5, "r²SCAN": 69, "PBEsol": 19}}, "VASP's_error_in_b_in_HSE06_percent": 2}}, "⁴⁷Ti": {"I": "5/2", "γ/2π_MHz/T": -2.404, "Q_barn": 0.302, "natural_abundance_percent": 7.44, "tests_on_radicals": {"with pure d spin": {"all_electron_a_in_HSE06_MHz": 54.8, "VASP's_error_percent": {"HSE06": 21, "r²SCAN": -7}}, "with s-like spin": {"all_electron_a_in_HSE06_MHz": -40.1, "VASP's_error_percent": {"HSE06": -18, "r²SCAN": 28, "PBEsol": -20}}, "VASP's_error_in_b_in_HSE06_percent": 6}}}, "about_the_shells": "No symmetry was imposed on the runs. The approximate point group has those of the crystal's operations that keep the nearby atoms within 0.07 Å (0.2 Å in a flexible network, if its bonds match), and the main spins and their couplings within 15%, in HSE06 or on a mesh if one was run. Spins and tensors are averaged over it, since the supercell and its k-point often have less symmetry than the defect. Where they split like nuclei by more than that, the group found is too low. A shell is the nuclei of one element that lie about as far from the defect's middle and whose principal values match within about 5% of the largest, by symmetry or by chance. Its values are their mean, and its place, neighbours and axis are those of one of them. Only the defect's own atoms, those with the most spin and the most strongly coupled are given, and none that lies nearly as close to the defect's image in the next cell. The values are for one frozen structure, whose spin can be gathered on fewer atoms than ESR finds. A real centre that hops or tunnels between like distortions shows their average, and one on another of the host's sites may differ.", "approximate_point_group": "C2v", "shells": [{"nucleus": "⁵⁹Co", "count": 1, "role": "the defect's own and the one with the most spin in HSE06", "place_Å": "0.00 0.00 0.00", "neighbours": "6 O at 1.77 to 1.92 Å", "spin_on_each_atom": {"HSE06": 0.937, "DD-PBE0": 0.848, "r²SCAN": 0.795, "PBEsol": 0.716}, "spin_in_its_sphere_in_HSE06": {"s": 0.004, "p": 0.012, "d": 0.913}, "isotropic_a_MHz": {"HSE06": -119, "DD-PBE0": -119, "r²SCAN": -107, "PBEsol": -107}, "core's_part_of_a_in_HSE06_MHz": -242, "axial_b_MHz": {"HSE06": -182, "DD-PBE0": -170, "r²SCAN": -150, "PBEsol": -147}, "principal_values_in_HSE06_MHz": [-482, 67.8, 57.4], "axis_of_b_in_HSE06": "0.00 1.00 0.00", "quadrupole_coupling_eQVzz/h_MHz": {"HSE06": -153, "DD-PBE0": -142, "r²SCAN": -131, "PBEsol": -118}, "η_in_HSE06": 0.37}, {"nucleus": "¹⁷O", "count": 1, "place_Å": "0.00 0.00 -1.77", "from_the_nearest_atom_with_the_most_spin_Å": 1.77, "neighbours": "1 Co at 1.77 Å and 2 Ti at 2.00 Å", "spin_on_each_atom": {"HSE06": 0.128, "DD-PBE0": 0.165, "r²SCAN": 0.179, "PBEsol": 0.202}, "spin_in_its_sphere_in_HSE06": {"s": 0.002, "p": 0.108}, "isotropic_a_MHz": {"HSE06": -13.1, "DD-PBE0": -11.2, "r²SCAN": -21.8, "PBEsol": -7.76}, "core's_part_of_a_in_HSE06_MHz": 18.6, "axial_b_MHz": {"HSE06": -28.1, "DD-PBE0": -31.1, "r²SCAN": -31.0, "PBEsol": -33.1}, "principal_values_in_HSE06_MHz": [-69.3, 20.4, 9.62], "axis_of_b_in_HSE06": "1.00 0.00 0.00", "quadrupole_coupling_eQVzz/h_MHz": {"HSE06": -4.47, "DD-PBE0": -3.9, "r²SCAN": -3.69, "PBEsol": -3.16}, "η_in_HSE06": 0.04}, {"nucleus": "¹⁷O", "count": 2, "place_Å": "-1.84 0.00 0.39", "from_the_nearest_atom_with_the_most_spin_Å": 1.88, "neighbours": "1 Co at 1.88 Å and 2 Ti at 1.94 to 2.00 Å", "spin_on_each_atom": {"HSE06": 0.009, "DD-PBE0": 0.02, "r²SCAN": 0.032, "PBEsol": 0.036}, "spin_in_its_sphere_in_HSE06": {"s": 0.001, "p": 0.006}, "isotropic_a_MHz": {"HSE06": -6.81, "DD-PBE0": -7.48, "r²SCAN": -9.91, "PBEsol": -7.43}, "core's_part_of_a_in_HSE06_MHz": 1.09, "axial_b_MHz": {"HSE06": -6.5, "DD-PBE0": -6.78, "r²SCAN": -7.38, "PBEsol": -7.32}, "principal_values_in_HSE06_MHz": [-19.8, -3.98, 3.36], "axis_of_b_in_HSE06": "0.72 0.00 0.69", "quadrupole_coupling_eQVzz/h_MHz": {"HSE06": -5.99, "DD-PBE0": -5.8, "r²SCAN": -5.55, "PBEsol": -5.36}, "η_in_HSE06": 0.38}, {"nucleus": "¹⁷O", "count": 2, "place_Å": "0.00 -1.89 -0.33", "from_the_nearest_atom_with_the_most_spin_Å": 1.91, "neighbours": "2 Ti at 1.90 to 1.98 Å and 1 Co at 1.91 Å", "spin_on_each_atom": {"HSE06": -0.035, "DD-PBE0": -0.028, "r²SCAN": -0.029, "PBEsol": -0.017}, "spin_in_its_sphere_in_HSE06": {"s": -0.001, "p": -0.031}, "isotropic_a_MHz": {"HSE06": 4.01, "DD-PBE0": 1.99, "r²SCAN": 3.29, "PBEsol": -0.15}, "core's_part_of_a_in_HSE06_MHz": -4.94, "axial_b_MHz": {"HSE06": 4.24, "DD-PBE0": 3.18, "r²SCAN": 3.61, "PBEsol": 1.71}, "principal_values_in_HSE06_MHz": [12.5, -0.34, -0.11], "axis_of_b_in_HSE06": "0.00 0.94 0.33", "quadrupole_coupling_eQVzz/h_MHz": {"HSE06": -5.0, "DD-PBE0": -4.91, "r²SCAN": -4.7, "PBEsol": -4.72}, "η_in_HSE06": 0.26}, {"nucleus": "¹⁷O", "count": 1, "place_Å": "0.00 0.00 1.92", "from_the_nearest_atom_with_the_most_spin_Å": 1.92, "neighbours": "1 Co at 1.92 Å and 2 Ti at 1.92 Å", "spin_on_each_atom": {"HSE06": -0.022, "DD-PBE0": -0.017, "r²SCAN": -0.006, "PBEsol": -0.013}, "spin_in_its_sphere_in_HSE06": {"p": -0.019}, "isotropic_a_MHz": {"HSE06": 0.78, "DD-PBE0": 0.45, "r²SCAN": 0.65, "PBEsol": 0.4}, "core's_part_of_a_in_HSE06_MHz": -3.13, "axial_b_MHz": {"HSE06": 3.12, "DD-PBE0": 2.28, "r²SCAN": 0.69, "PBEsol": 1.64}, "principal_values_in_HSE06_MHz": [7.01, -3.55, -1.12], "axis_of_b_in_HSE06": "0.00 0.00 1.00", "quadrupole_coupling_eQVzz/h_MHz": {"HSE06": -4.27, "DD-PBE0": -4.12, "r²SCAN": -3.99, "PBEsol": -3.79}, "η_in_HSE06": 0.98}, {"nucleus": "⁴⁷Ti", "count": 2, "place_Å": "-1.86 0.01 2.39", "from_the_nearest_atom_with_the_most_spin_Å": 3.03, "neighbours": "6 O at 1.92 to 2.00 Å", "spin_on_each_atom": {"HSE06": 0.001, "DD-PBE0": 0.001, "r²SCAN": 0.0, "PBEsol": 0.001}, "spin_in_its_sphere_in_HSE06": {"s": 0.001, "p": 0.001, "d": 0.001}, "isotropic_a_MHz": {"HSE06": -2.89, "DD-PBE0": -2.87, "r²SCAN": -3.27, "PBEsol": -2.96}, "core's_part_of_a_in_HSE06_MHz": 0.01, "axial_b_MHz": {"HSE06": -0.35, "DD-PBE0": -0.34, "r²SCAN": -0.33, "PBEsol": -0.36}, "principal_values_in_HSE06_MHz": [-3.59, -2.66, -2.43], "axis_of_b_in_HSE06": "-0.59 0.00 0.81", "quadrupole_coupling_eQVzz/h_MHz": {"HSE06": -10.7, "DD-PBE0": -10.7, "r²SCAN": -10.9, "PBEsol": -10.9}, "η_in_HSE06": 0.85}, {"nucleus": "⁴⁷Ti", "count": 2, "place_Å": "-3.74 0.00 0.01", "from_the_nearest_atom_with_the_most_spin_Å": 3.74, "neighbours": "6 O at 1.94 to 1.96 Å", "spin_on_each_atom": {"HSE06": 0.004, "DD-PBE0": 0.004, "r²SCAN": 0.005, "PBEsol": 0.004}, "spin_in_its_sphere_in_HSE06": {"s": 0.001, "p": 0.001, "d": 0.003}, "isotropic_a_MHz": {"HSE06": -2.03, "DD-PBE0": -2.3, "r²SCAN": -2.96, "PBEsol": -2.44}, "core's_part_of_a_in_HSE06_MHz": 0.21, "axial_b_MHz": {"HSE06": -0.36, "DD-PBE0": -0.45, "r²SCAN": -0.55, "PBEsol": -0.62}, "principal_values_in_HSE06_MHz": [-2.74, -1.7, -1.64], "axis_of_b_in_HSE06": "1.00 0.00 0.02", "quadrupole_coupling_eQVzz/h_MHz": {"HSE06": 10.4, "DD-PBE0": 10.5, "r²SCAN": 10.6, "PBEsol": 10.8}, "η_in_HSE06": 0.16}, {"nucleus": "¹⁷O", "count": 4, "place_Å": "-1.88 1.87 -2.76", "from_the_nearest_atom_with_the_most_spin_Å": 3.83, "neighbours": "3 Ti at 1.93 to 1.98 Å", "spin_on_each_atom": {"HSE06": 0.004, "DD-PBE0": 0.006, "r²SCAN": 0.008, "PBEsol": 0.012}, "spin_in_its_sphere_in_HSE06": {"p": 0.004}, "isotropic_a_MHz": {"HSE06": -0.93, "DD-PBE0": -1.15, "r²SCAN": -1.82, "PBEsol": -1.39}, "core's_part_of_a_in_HSE06_MHz": 0.58, "axial_b_MHz": {"HSE06": -0.82, "DD-PBE0": -1.11, "r²SCAN": -1.42, "PBEsol": -1.95}, "principal_values_in_HSE06_MHz": [-2.58, -0.16, -0.06], "axis_of_b_in_HSE06": "-0.30 0.86 -0.42", "quadrupole_coupling_eQVzz/h_MHz": {"HSE06": -1.3, "DD-PBE0": -1.19, "r²SCAN": -1.02, "PBEsol": -0.88}, "η_in_HSE06": 0.53}], "agreement_between_methods": {"about": "Each is against HSE06. The overlap is 1 − Σ|s − s′|/Σ(|s| + |s′|) over all atoms, and is 1 where their spins are the same. The counts and the mean are over the shells above that have a principal value of 5 MHz or more in HSE06, and the mean is of the changes' sizes, in the principal value whose axis lies nearest to that of HSE06's largest.", "DD-PBE0": {"overlap_of_the_atoms'_spins": 0.92, "shells_with_the_same_sign_of_a": "5 of 5", "same_strongest_shell": true, "mean_change_in_the_largest_principal_value_percent": 16}, "r²SCAN": {"overlap_of_the_atoms'_spins": 0.88, "shells_with_the_same_sign_of_a": "5 of 5", "same_strongest_shell": true, "mean_change_in_the_largest_principal_value_percent": 30}, "PBEsol": {"overlap_of_the_atoms'_spins": 0.81, "shells_with_the_same_sign_of_a": "4 of 5", "same_strongest_shell": true, "mean_change_in_the_largest_principal_value_percent": 31}}, "host_crystal": {"space_group": "I4_1/amd", "primitive_cell_Å": ["-3.7775 0.0000 0.0000", "0.0000 -3.7775 0.0000", "1.8888 1.8888 4.7904"], "supercell_matrix": [[2, -1, 2], [1, -2, -2], [4, 1, 1]], "nearest_image_Å": 12.8}, "run_times": ["a rough start in PBEsol or PBEsol+U, an HSE06 relaxation, and the couplings in HSE06 and then in the three other methods, in VASP (162 atoms): 15,219 s on 16 vCPUs (Intel Xeon).", "a rough start in PBEsol or PBEsol+U and an HSE06 relaxation of the other state, in VASP (162 atoms): 7,516 s on 16 vCPUs (Intel Xeon)."]}